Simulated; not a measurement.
{"property": "capture of carriers at a defect's level", "host": "β-Si₃N₄", "formula": "Si3N4", "space_group": "P6_3/m", "defect": "Mg on a site of Si next to an interstitial O", "symbol": "Mg_Si–O_i", "level": "(-1/-2)", "series": ["Capture at the levels of Mg_Si–O_i in β-Si₃N₄", "Capture at the (-1/-2) level of Mg_Si in β-Si₃N₄, alone and with a neighbouring defect", "Capture at the (-1/-2) level of O_i in β-Si₃N₄, alone and with a neighbouring defect"], "method": "Every value is calculated by DFT, and not measured, in our plane-wave PAW DFT code. Each is under its method's name: the screened hybrid HSE06; DD-r²SCAN, which is r²SCAN with a share of 1/ε∞ = 0.248 of unscreened exact exchange; the middle-range hybrid HISS; or plain r²SCAN, whose gap is too narrow. The cell has 168 sites, on r²SCAN's lattice, with one mean-value k-point and smooth cutoffs centred on 510 eV (HSE06 and HISS) and 540 eV (DD-r²SCAN and r²SCAN). Each charge's start came from a search of many sites, shapes and spins in r²SCAN and HSE06, on an earlier build. HSE06 relaxed those starts. To find two states that a downhill path joins, one charge's structure is then given the other charge and relaxed. Each method relaxed both states at those spins, and followed each along the line through the minima, with closed shells kept unpolarised. Lower electronic states were searched for at both minima's structures, and not at the other points. The points take a looser SCF tolerance than the default, which moved a test's energy by under 0.2 meV. Where the carrier leaves its orbital on the defect, the difference of the two curves is extended as a straight line. Levels have Kumagai and Oba's correction (Phys. Rev. B 89, 195205), and count from that method's own band edges. The ions beyond the cell are added, as a second vibration that a point charge displaces, to the relaxation energies, Huang–Rhys factors, light, barriers and cross-sections. Cross-sections follow Alkauskas, Yan and Van de Walle (Phys. Rev. B 90, 075202), on each method's anharmonic curves. All take HSE06's electron–phonon coupling with the bands within 26 meV of the edge, uncorrected for the cell's charge, and a point charge's Sommerfeld factor at HSE06's harmonic mean mass. That analysis is by our own code. There is no spin–orbit coupling, dispersion term, vibrational entropy or narrowing of the gap by vibrations.", "lab_check": {"result": "This kind missed most of the marks that were set before it was compared with measurements. Only its levels passed. The figures are HSE06's, mostly for Si, Ge and GaN, and no gate oxide or silicon nitride was checked.", "levels": "Passed in HSE06 and DD-r²SCAN, and missed in the other two. 55 of 57 were found, and missed by 0.13 eV on average (10% of the gap), and by up to 0.67. DD-r²SCAN's missed by 0.13, HISS's by 0.18 and r²SCAN's by 0.28. Differences within a host missed by 0.14 eV, which is 90% of their mean size, though those over 0.2 eV had the right sign in 93% of pairs. The only three in oxides (Ga₂O₃ and ZnO) were all about 0.4 eV too shallow (34 to 71% of their depth). HSE06's gaps of GaN and AlN are 8% too narrow, and the other hybrids' 5 to 16% too wide. Oxides' gaps may be further off.", "relaxation_energies": "Missed. 20 were too large by 0.17 eV on average (53% of the measured mean), as an offset and not a factor, and the other hybrids' were larger still. In GaN about 0.07 eV of that comes from how the measured ones are defined. Changes within a host were good to 28%, and those over 0.1 eV had the right sign in 96% of pairs. Ten phonon energies were 37% too low, largely as they leave out the ions beyond the cell.", "light": "Missed. All 16 energies were too low, by 0.45 eV on average (17%; DD-r²SCAN's missed by 12% and HISS's by 11%) and by up to 1.3 in ZnO, though changes over 0.2 eV within a host all had the right sign. Ten widths in GaN were within 11% on average, but their order was unreliable.", "cross_sections": "Missed badly. 30 of 44 got a value. The 16 that release under three times their relaxation energy were off by a median factor of 10, and by up to 10⁵. The other 14 were off by a median factor of about 6,000, and by up to 10¹⁰ or more, nearly all too low, as were all 7 at attractive centres.", "barriers": "Missed. The cross-sections' own had a value for only 11, which missed by 0.02 eV on average, or as much as their size. Of the 16 classical barriers on the curves, 8 were under 0.1 eV, and the rest were 0.12 to 2.3 eV. So a high barrier or a small cross-section here doesn't show that the real capture is slow."}, "known_error": "A random sample, of 69 levels of 25 defects, was repeated in HSE06 in a cell about twice as large, at one k-point. In gaps over 2 eV the levels moved by 0.3% of the gap on average, the relaxation energies by 1.5% of their mean and the barriers by 5% of theirs. In narrower gaps those were 1.3%, 7% and 27%, the last mostly in a few cases. Cross-sections typically moved under twofold, but at worst by over 10⁵ (in Ge). By the later, fuller set of those repeats, about one in nine distances between the minima, and one in seven Huang–Rhys factors, moved by 10% or more. Searching 26 crossings in all coordinates changed their barriers by about 20% of their mean, and lowered 5 by over 0.1 eV. In a small cell, VASP's HSE06 repeated 172 sums of the two relaxation energies to 0.3% of their mean in the wider gaps, and to 0.5% in the narrower. In one more it ended in another electronic state, and was 55% higher. A barrier that rests on an extended curve is rough. Searching 61 defects again, with three times the random moves, found a lower state at 7 of their 183 stable charges (4%).", "definitions": "Q is the mass-weighted distance along the straight line from the higher charge's minimum (x = 0) to the lower's (x = 1). A charge's relaxation energy is its energy at the other's structure above its own minimum. Its phonon energy is from the cell's curvature along Q about that minimum, and its Huang–Rhys factor counts the phonons in its relaxation. A barrier on the curves is the least classical energy at which the two states meet, with the carrier at its band's edge. Tunnelling or a crossing off the line can make a real activation energy far lower, and a repulsive centre's field adds to it. Marcus's is (released − λ)²/4λ, for the mean relaxation energy λ, where the two are within twofold. A capture is inverted if it releases more than the final charge's relaxation energy. Light's energies are vertical ones, between the level and that band's edge. They're given where they lie in the gap and both charges keep the carrier on the defect, and don't show that it glows. A width is at half height, for a Gaussian. It takes one vibration along the line for all those in the cell, and so is narrower than they would give wherever soft and stiff ones both take part. A cross-section is for direct capture by many phonons alone, into one final structure, and is the coefficient over √(3kT/m), with the density-of-states mass. It leaves out capture through excited or hydrogen-like states, other vibrations, Auger capture and light, so a real one can be far larger. The carrier is taken to be in its band, though many oxides trap holes by themselves. A host's atom between the sites, with an empty site beside it, has sometimes just swung aside by about 1 Å, with its bonds whole. A small v is a vacancy.", "notes_with_values_in_HSE06_unless_they_name_another_method": ["Some of these results are doubtful; see the notes after them."], "band_gap_eV": {"HSE06": 5.77, "DD-r²SCAN": 6.95, "HISS": 6.62, "r²SCAN": 4.99}, "level_above_valence_band_eV": {"HSE06": 1.77, "DD-r²SCAN": 2.31, "HISS": 2.24, "r²SCAN": 1.15}, "distance_between_the_minima_u½Å": {"HSE06": 1.89, "DD-r²SCAN": 1.82, "HISS": 1.84, "r²SCAN": 1.65}, "longest_move_of_an_atom_Å": {"HSE06": 0.28, "DD-r²SCAN": 0.27, "HISS": 0.28, "r²SCAN": 0.23}, "part_of_each_relaxation_energy_from_ions_beyond_the_cell_eV": 0.21, "states": [{"charge": -1, "net_spin_μB": 1, "structure_in_HSE06": "One O lies between the sites, with 1 N at 1.33 Å and 1 Mg at 2.25 Å. One Mg lies 0.31 Å from a 4-fold site of Si, with 4 N at 1.90 to 2.22 Å and 1 O at 2.25 Å. Those two atoms are 2.25 Å apart.", "relaxation_is_a_rough_one_from_an_extended_curve_in": "r²SCAN", "relaxation_energy_eV": {"HSE06": 0.99, "DD-r²SCAN": 1.11, "HISS": 1.22, "r²SCAN": 0.6}, "phonon_energy_meV": {"HSE06": 47, "DD-r²SCAN": 51, "HISS": 52, "r²SCAN": 42}, "Huang_Rhys_factor": {"HSE06": 18.0, "DD-r²SCAN": 19.0, "HISS": 21.0, "r²SCAN": 11.0}}, {"charge": -2, "net_spin_μB": 0, "structure_in_HSE06": "One O lies between the sites, with 1 N at 1.47 Å and 1 Mg at 2.05 Å. One Mg lies on a 4-fold site of Si, with 4 N at 1.95 to 2.03 Å and 1 O at 2.05 Å. Those two atoms are 2.05 Å apart.", "relaxation_energy_eV": {"HSE06": 1.21, "DD-r²SCAN": 1.26, "HISS": 1.31, "r²SCAN": 0.97}, "phonon_energy_meV": {"HSE06": 50, "DD-r²SCAN": 53, "HISS": 54, "r²SCAN": 49}, "Huang_Rhys_factor": {"HSE06": 22.0, "DD-r²SCAN": 21.0, "HISS": 22.0, "r²SCAN": 17.0}}], "electron_capture": {"reaction": "Mg_Si–O_i(-1) + e⁻ → Mg_Si–O_i(-2)", "centre": "repulsive", "energy_released_eV": {"HSE06": 3.99, "DD-r²SCAN": 4.64, "HISS": 4.38, "r²SCAN": 3.84}, "barrier_on_the_curves_eV": {"DD-r²SCAN": "over 2.5"}, "Marcus's_barrier_eV": {"HSE06": 1.9, "DD-r²SCAN": "over 2.5", "HISS": 1.92, "r²SCAN": "over 2.5"}, "emitted_light_eV": {"HSE06": 2.78, "DD-r²SCAN": 3.39, "HISS": 3.07, "r²SCAN": 2.87}, "its_width_at_0_K_eV": {"HSE06": 0.64, "DD-r²SCAN": 0.66, "HISS": 0.68, "r²SCAN": 0.62}, "absorbed_light_that_frees_the_carrier_eV": {"HSE06": 4.98, "DD-r²SCAN": 5.75, "HISS": 5.6}, "doubts_on_the_cross_section": "In HSE06 the capture releases over three times its relaxation energy, where one vibration gives far too little, and other routes usually take over.", "direct_multiphonon_cross_section_at_300_K_cm²": {"HSE06": "under 1e-24", "DD-r²SCAN": "under 1e-24", "HISS": "under 1e-24", "r²SCAN": "under 1e-24"}, "in_HSE06": {"coupling_eV_per_u½Å": 0.012, "coupling_taken_at": "Mg_Si–O_i(-1)", "Sommerfeld_factor_at_300_K": 0.0019}}, "hole_capture": {"reaction": "Mg_Si–O_i(-2) + h⁺ → Mg_Si–O_i(-1)", "centre": "attractive", "energy_released_eV": {"HSE06": 1.77, "DD-r²SCAN": 2.31, "HISS": 2.24, "r²SCAN": 1.15}, "barrier_rests_on_an_extended_curve_in": "HSE06, DD-r²SCAN, HISS and r²SCAN", "barrier_on_the_curves_eV": {"HSE06": "0.1 to 0.3, by where the extension begins"}, "Marcus's_barrier_eV": {"HSE06": 0.1, "DD-r²SCAN": 0.27, "HISS": 0.19, "r²SCAN": 0.04}, "emitted_light_eV": {"HSE06": 0.78, "DD-r²SCAN": 1.2, "HISS": 1.02}, "its_width_at_0_K_eV": {"DD-r²SCAN": 0.55, "HISS": 0.62}, "absorbed_light_that_frees_the_carrier_eV": {"HSE06": 2.99, "DD-r²SCAN": 3.57, "HISS": 3.55, "r²SCAN": 2.12}, "doubts_on_the_cross_section": "An attractive centre often captures much faster through its hydrogen-like states. A value over 4.2e-14 cm² passes what s-wave scattering allows at 300 K, so it only shows that the capture is very fast.", "direct_multiphonon_cross_section_at_300_K_cm²": {"DD-r²SCAN": 8.9e-16, "HISS": 1.3e-14, "r²SCAN": 1.4e-13}, "its_range_among_the_hybrids_in_decades": 1.2, "in_HSE06": {"coupling_eV_per_u½Å": 0.078, "coupling_taken_at": "Mg_Si–O_i(-1)", "Sommerfeld_factor_at_300_K": 41.0}}, "agreement_between_methods": {"the_level_lies": {"in the gap's lower half": "HSE06, DD-r²SCAN, HISS and r²SCAN"}, "the_lower_barrier_on_the_curves_is": {"the hole's": "DD-r²SCAN, HISS and r²SCAN"}, "the_electron's_capture_is": {"inverted": "HSE06, DD-r²SCAN, HISS and r²SCAN"}, "the_hole's_capture_is": {"inverted": "HSE06, DD-r²SCAN, HISS and r²SCAN"}, "range_of_λ_among_the_hybrids_as_percent_of_its_mean": 14}, "atoms_in_HSE06": {"orbital_that_takes_the_carrier": "By Löwdin's projections at x = 0.5 and one k-point, which can make like atoms differ, it has 57% on O1 (mostly p) and 21% on N1 (mostly p), and 1% on the half of the atoms that is furthest from the defect.", "bonds_and_near_distances_that_change_most_Å_from_-1_to_-2": ["O1–Mg1 2.249 → 2.047", "N1–Mg1 2.221 → 2.026", "N1–O1 1.332 → 1.473", "N2–Mg1 1.905 → 1.985", "Si2–N1 1.788 → 1.712", "Si1–N1 1.788 → 1.712"], "columns": "atom | place at x = 0, in Å from the defect's middle | move to x = 1, in Å | moments at x = 0 and 1, in μB | Bader charges likewise", "nearest_atoms": ["O1 | -1.12 0.09 0.00 | -0.07 -0.03 0.00 | 0.56 0.00 | -0.49 -0.85", "Mg1 | 1.12 -0.09 0.00 | -0.27 -0.04 0.00 | 0.02 0.00 | 1.70 1.71", "N1 | -0.81 -1.20 0.00 | 0.03 -0.15 0.00 | 0.26 0.00 | -1.24 -1.63", "N2 | 2.43 -1.47 0.00 | -0.07 0.06 0.00 | 0.01 0.00 | -2.38 -2.37", "N3 | 0.93 0.81 1.68 | 0.08 0.01 0.01 | 0.01 0.00 | -2.37 -2.37", "N4 | 0.93 0.81 -1.69 | 0.08 0.01 -0.01 | 0.01 0.00 | -2.37 -2.37", "Si1 | -1.41 -1.83 -1.56 | 0.00 0.00 0.04 | 0.02 0.00 | 3.18 3.19", "Si2 | -1.41 -1.84 1.56 | 0.00 0.00 -0.04 | 0.02 0.00 | 3.18 3.19"]}, "curves_in_HSE06": {"columns": "x | Q in u½Å | the cell's energy in eV above its own minimum, of Mg_Si–O_i(-1) | of Mg_Si–O_i(-2). Brackets mark a point that the curve leaves out, as one charge's electrons are changing their state there or before it, and a dash one that wasn't obtained.", "points": ["-1.52 | -2.86 | 2.628 | 6.367", "-1.14 | -2.16 | 1.421 | 4.558", "-0.77 | -1.45 | 0.616 | 3.095", "-0.39 | -0.74 | 0.152 | 1.918", "0.00 | 0.00 | 0.000 | 1.005", "0.25 | 0.47 | 0.058 | 0.572", "0.50 | 0.94 | 0.225 | 0.258", "0.75 | 1.41 | 0.482 | 0.065", "1.00 | 1.89 | (0.783) | 0.000", "1.37 | 2.58 | (1.040) | 0.147", "1.74 | 3.27 | – | 0.610", "2.11 | 3.97 | – | 1.410", "2.49 | 4.69 | – | 2.609"]}, "host_crystal": {"primitive_cell_Å": ["0.0000 0.0000 -2.9061", "3.8027 -6.5865 0.0000", "-7.6055 0.0000 0.0000"], "supercell_matrix": [[0, 2, 1], [0, 1, -1], [-4, -1, 0]], "nearest_image_Å": 13.2, "means_over_directions_in_r²SCAN": {"optical_permittivity": 4.02, "static_permittivity": 7.75, "mean_longitudinal_optical_phonon_meV": 130}, "masses_of_one_band_and_valley_in_HSE06": {"electron": {"density_of_states": 0.71, "harmonic_mean": 0.47}, "hole": {"density_of_states": 1.0, "harmonic_mean": 0.96}}}, "notes_on_the_results": {"notes_with_values_in_HSE06_unless_they_name_another_method": ["In HSE06 the range of the hole's barrier includes an extension from a point at which two orbitals seem to mix, which tends to be too high.", "In HSE06 the carrier changes its orbital on the defect between the minima. The curves keep to one orbital, so barriers beyond that change are less sure."]}, "run_times": ["HSE06 relaxation and search for lower electronic states in our DFT code, 3 runs (169 atoms): 22 to 35 s each on one H100.", "HSE06 in our DFT code: both charges' relaxations, the points of both curves, and the searches for lower electronic states (169 atoms): 190 s on one H100.", "HSE06 relaxation of the perfect supercell, and band edges in the primitive cell, in our DFT code (168 atoms): 12 s on one H200.", "HSE06 electron–phonon couplings with the band edges in our DFT code (169 atoms): 119 s on one H100.", "DD-r²SCAN in our DFT code: both charges' relaxations, the points of both curves, and the searches for lower electronic states (169 atoms): 174 s on one H100.", "DD-r²SCAN relaxation of the perfect supercell, and band edges in the primitive cell, in our DFT code (168 atoms): 16 s on one H200.", "HISS in our DFT code: both charges' relaxations, the points of both curves, and the searches for lower electronic states (169 atoms): 227 s on one H100.", "HISS relaxation of the perfect supercell, and band edges in the primitive cell, in our DFT code (168 atoms): 27 s on one H200.", "r²SCAN in our DFT code: both charges' relaxations, the points of both curves, and the searches for lower electronic states (169 atoms): 567 s on 32 vCPUs (AMD EPYC 9755).", "r²SCAN relaxation of the perfect supercell, and band edges in the primitive cell, in our DFT code (168 atoms): 9 s on 32 vCPUs (AMD EPYC)."]}